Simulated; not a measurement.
{"formula": "Na3Mn2SbO6", "space_group": "C2/m", "property": "surface energy and band edges", "of": {"face": "(1 0 -1)", "termination": "O, with Na3Mn2SbO4 at 0.27 Å beneath it as cut"}, "method": {"name": "r²SCAN+U (U = 1.7 eV on Mn) on a slab, with HSE06 for the band edges that are marked so", "program": "dft", "known_error": "Magnets with a gap are untested, and on ten faces of other crystals ionisation energies were on average 0.8 eV too low in r²SCAN and 0.4 eV off in HSE06, and up to 1.7 and 1.1 too low. No slab in those tests had a U."}, "notes": ["The slab was started in the crystal's magnetic order, and no other was tried at the face.", "The band edges are the crystal's own, and leave out the face's states in the gap.", "The moments are sizes, for each element's outermost atoms, however deep those lie. Each is within a sphere whose radius is about 0.4 of its atom's shortest bond, so a change in that bond at the face changes the value by that alone.", "The cut breaks 9.7 Na–O (2.36 to 2.55 Å), 6.5 Mn–O (2.23 Å) and 3.2 Sb–O (2.01 Å) bonds per nm², for the two new faces together.", "With a U, the d or f electrons at a face may have several states, and no other was sought.", "The slab is bare and stoichiometric. A learned potential (PET-OMat) chose its cut and starting positions, from which r²SCAN+U relaxed it, with its middle held. A reconstruction may have been missed.", "The values leave out spin–orbit coupling.", "The remaining notes are on the crystal's structure and ground state.", "In our tests on oxides of divalent Mn or Ni, the gap in r²SCAN with a U was mostly too narrow, by up to 1.8 eV.", "r²SCAN+U can choose the wrong magnetic order, or give one to a crystal that really has none."], "values": {"surface_energy_J_per_m2": 0.81, "ionisation_energy_eV": 4.0, "electron_affinity_eV": 2.19, "ionisation_energy_hse06_eV": 4.59, "electron_affinity_hse06_eV": 1.86, "gap_at_face_eV": 1.14, "filled_surface_states_above_valence_top_eV": 0.31, "empty_surface_states_below_conduction_bottom_eV": 0.36, "tensile_surface_stress_averaged_over_directions_N_per_m": 1.6, "outer_atoms_move_out_from_slab_middle_A": {"O": -0.12}, "moment_within_spheres_of_topmost_atoms_μB": {"Mn": 4.03}, "their_moment_within_spheres_in_the_crystal_μB": {"Mn": 4.26}}, "structure": {"cell": {"a": 5.502, "b": 9.498, "c": 5.689, "beta": 109.13}, "sites": [["Na", "2a", 0, 0, 0], ["Na", "4g", 0, 0.3285, 0], ["Mn", "4h", 0, 0.1663, 0.5], ["Sb", "2d", 0, 0.5, 0.5], ["O", "4i", 0.2651, 0, 0.7063], ["O", "8j", 0.2224, 0.3471, 0.7102]], "relaxed_in": "r²SCAN+U (U = 1.7 eV on Mn)", "starting_structure": "a measured one from the Crystallography Open Database", "slab": {"atoms": 96, "thickness_A": 18.2, "surface_cell": {"a": 6.49, "b": 9.5, "gamma": 90.0}}}, "ground_state": {"method": "r²SCAN+U", "program": "dft", "energy_above_hull_meV_per_atom": 0, "magnetic_order": "antiferromagnetic"}, "run_times": {"this_property": ["The learned potential PET-OMat, first guess at the structure, which DFT may not use (12 atoms): 12 s on 4 vCPUs (AMD EPYC).", "The learned potential PET-OMat, screening and relaxations of candidate slabs, 3 runs (at most 96 atoms): from 39 s (1 face) to 6.0 min (16 faces) on 16 vCPUs, summing to 7.4 min.", "r²SCAN+U relaxation in a fixed cell, 6 runs (spin-polarised, cell with vacuum): from 31 s (36 atoms, 9 k-points, 5 steps) to 2.1 min (96 atoms, 6 k-points, 4 steps) on 16 vCPUs, summing to 7.7 min.", "r²SCAN+U single point, 9 runs (spin-polarised, cell with vacuum): from 13 s (36 atoms, 9 k-points) to 2.3 min (96 atoms, 9 k-points) on 16 vCPUs, summing to 11 min.", "r²SCAN+U single point, 3 runs (12 atoms, spin-polarised): from 23 s (132 k-points) to 52 s (96 k-points) on 4 vCPUs, summing to 2.0 min.", "r²SCAN+U single point with band energies, 3 runs (spin-polarised, cell with vacuum): from 85 s (60 atoms, 16 k-points, bands at 38 k-points) to 5.0 min (96 atoms, 9 k-points, bands at 17 k-points) on 16 vCPUs, summing to 10 min.", "r²SCAN+U single point with band energies (12 atoms, 63 k-points, bands at 1 k-point, spin-polarised): 24 s on 4 vCPUs (Intel Xeon).", "HSE06 single point with band energies (12 atoms, 63 k-points, bands at 1 k-point, spin-polarised): 32 s on 16 vCPUs (Intel Xeon).", "HSE06 single point, 3 runs (spin-polarised, cell with vacuum): from 1.9 min to 3.3 min (both of those: 60 atoms, 4 k-points) on 16 vCPUs, summing to 7.7 min.", "Together these used 12 vCPU-hours.", "These runs were for 3 cuts of its faces together."]}}